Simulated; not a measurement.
{"formula": "NaErSe2", "space_group": "R-3m", "property": "elastic stiffness", "method": {"name": "r²SCAN, from the stresses under strains of about 1% with the atoms relaxed, at 0 K", "program": "our DFT code", "known_error": "In our tests of r²SCAN on semiconductors and insulators without moments, the bulk modulus was typically 6% from the measured one (167 crystals), and the shear modulus 4%, mostly too high (57)."}, "notes": ["The constants are the independent ones, in Voigt's notation, with x along a and y in the plane of a and b.", "The first three moduli are a polycrystal's, as Hill's means of Reuss's and Voigt's bounds, and they give the sound speeds and the Debye temperature. The hydrostatic bulk modulus is a single crystal's, in the limit of zero pressure. The minimum conductivity is Cahill's estimate of what vibrations alone would carry in the same solid fully disordered, at high temperature, and isn't the crystal's.", "An elastically stable crystal can still have unstable vibrations.", "With 4f held in the core, any softening from those electrons' order or their response to a strain is left out. In our tests on 19 such crystals of trivalent lanthanides, eight of them elements, the bulk modulus was typically 4% from the measured one.", "The remaining notes are on the crystal's structure and ground state.", "Er is calculated as trivalent, with its 4f electrons held in the core, so their moment and levels are left out. Its PAW file is pslibrary's, regenerated with an added f projector that was set by agreement with VASP.", "The gap in r²SCAN is usually too narrow, but the 4f levels that are left out, above all Pr's and Tb's, can really lie inside a wide gap, and make the real one narrower still."], "structure": {"cell": {"a": 4.087, "c": 20.746}, "sites": [["Na", "3a", 0, 0, 0], ["Er", "3b", 0, 0, 0.5], ["Se", "6c", 0, 0, 0.2429]], "relaxed_in": "r²SCAN", "starting_structure": "a calculated one from the Materials Project"}, "values": {"bulk_modulus_GPa": 43.7, "shear_modulus_GPa": 29.5, "young_modulus_GPa": 72.3, "poisson_ratio": 0.22, "elastically_stable": true, "elastic_constants_GPa": {"C11": 100, "C12": 24.9, "C13": 22.1, "C33": 64.0, "C44": 25.0, "C14": 5.4}, "density_g_per_cm3": 5.78, "hydrostatic_bulk_modulus_GPa": 42.7, "bulk_modulus_bounds_GPa": [42.7, 44.7], "shear_modulus_bounds_GPa": [28.5, 30.6], "universal_anisotropy_index": 0.41, "bulk_over_shear_modulus": 1.48, "young_moduli_along_x_y_z_GPa": [87.7, 87.7, 56.2], "linear_compressibilities_along_x_y_z_per_TPa": [5.96, 5.96, 11.5], "longitudinal_sound_speed_km_per_s": 3.79, "transverse_sound_speed_km_per_s": 2.26, "mean_sound_speed_km_per_s": 2.5, "debye_temperature_K": 255, "minimum_lattice_thermal_conductivity_W_per_m_K": 0.54}, "ground_state": {"method": "r²SCAN", "program": "our DFT code", "energy_above_hull_meV_per_atom": 0, "magnetic_order_without_4f_moments": "none"}, "run_times": {"this_property": ["Our DFT code, r²SCAN relaxation in a fixed cell for the elastic constants, 5 runs (4 atoms, 196 k-points): from 8 s (1 step) to 21 s (3 steps) on 4 vCPUs (AMD EPYC), summing to 85 s."]}}